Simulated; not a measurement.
{"formula": "Mg5In2", "space_group": "Ibam", "property": "surface energy and work function", "of": {"face": "(0 2 1)", "termination": "Mg, with Mg at 0.18 Å and MgIn2 at 0.34 Å beneath it as cut"}, "method": {"name": "r²SCAN on a slab", "program": "dft", "known_error": "In our r²SCAN tests, work functions were 0.2 eV too low on average and up to 0.7 (37 faces of 16 crystals), and five elements' mean surface energies within 21% of measurement; compounds' are untested."}, "notes": ["The surface stress is rough: in our test on one face of a metal, it went from 0.8 to 1.9 N/m with the mesh and the thickness.", "The cut breaks 17.5 Mg–In (2.94 to 3.18 Å) and 17.5 Mg–Mg (3.11 to 3.55 Å) bonds per nm², for the two new faces together.", "The slab is bare and stoichiometric. A learned potential (PET-OMat) chose its cut and starting positions, from which r²SCAN relaxed it. A reconstruction may have been missed, and no other thickness was tried."], "structure": {"cell": {"a": 7.311, "b": 14.091, "c": 6.216}, "sites": [["Mg", "4a", 0, 0, 0.25], ["Mg", "8g", 0, 0.2327, 0.25], ["Mg", "8j", 0.1642, 0.4115, 0], ["In", "8j", 0.2326, 0.622, 0]], "relaxed_in": "r²SCAN", "starting_structure": "a calculated one from the Materials Project", "slab": {"atoms": 70, "thickness_A": 11.7, "surface_cell": {"a": 7.31, "b": 18.79, "gamma": 90.0}}}, "values": {"surface_energy_J_per_m2": 0.73, "work_function_eV": 3.93, "tensile_surface_stress_averaged_over_directions_N_per_m": 0.9, "outer_atoms_move_out_from_slab_middle_A": {"Mg": -0.28}}, "ground_state": {"method": "r²SCAN", "program": "dft", "energy_above_hull_meV_per_atom": 0, "magnetic_order": "none"}, "run_times": {"this_property": ["The learned potential PET-OMat, first guess at the structure, which DFT may not use (14 atoms): 8 s on 4 vCPUs (Intel Xeon).", "The learned potential PET-OMat, screening and relaxations of candidate slabs, 3 runs (at most 112 atoms): from 63 s (1 face) to 7.0 min (13 faces) on 16 vCPUs, summing to 10 min.", "r²SCAN relaxation in a fixed cell, 4 runs (cell with vacuum): from 32 s (28 atoms, 36 k-points, 5 steps) to 71 s (70 atoms, 10 k-points, 4 steps) on 16 vCPUs (AMD EPYC), summing to 3.3 min.", "r²SCAN single point, 8 runs: from 27 s (14 atoms, 810 k-points) to 1.8 min (70 atoms, 24 k-points, cell with vacuum) on 16 vCPUs (AMD EPYC), summing to 7.2 min.", "Together these used 5.5 vCPU-hours.", "These runs were for 4 cuts of its faces together."]}}